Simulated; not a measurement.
{"formula": "NbRhCuIn", "space_group": "F-43m", "property": "orbital make-up of the electronic states", "method": {"name": "r²SCAN, with Löwdin's projections of the states", "program": "our DFT code", "known_error": "In our tests on 61 crystals, our DFT code and VASP agreed within 0.05 eV on a centre and 1 point on a share nine times in ten, but another choice of orbitals often changes a share by 10 to 60% of itself, and typically moves a centre by 0.1 eV, or by 0.3 for an early metal's d and 0.7 for a metal's p."}, "notes": ["Our DFT code projects the states on free atoms' orbitals, made orthogonal by Löwdin's method, and our own script averages over energy, so counts and shares are approximate.", "A shell's centre is the mean energy of the middle 80% of its filled states, over all its element's atoms, and its marks are the means around their 10% and 90% points. Its count includes its share of the bonds, so a formally empty shell has one too.", "Energies are from the valence-band top, and states are counted down to −12 eV, or −17 for Nb 4d, In 5s and In 5p. A shell may have gaps between its marks, so its centre is a mean and needn't be a level. Weight in a distant band can pull a mark far out, and the centre too.", "The shares of the highest filled and the lowest empty state are means over any states that are degenerate with them. Those within 0.3 eV can differ, since a flatter band nearby can outweigh that state.", "The rest of the states lies in shells that aren't named, such as most elements' outer s, or in no orbital, as between the atoms. Most metals' empty p shells aren't projected on, so their neighbours' counts and shares take in part of that weight.", "These states are calculated without spin–orbit coupling, which would split In 5p.", "The remaining notes are on the crystal's structure and ground state.", "In an intermetallic compound, boride, carbide or silicide of a transition metal, the gap in r²SCAN can be too wide as well as too narrow."], "structure": {"cell": {"a": 6.321}, "sites": [["Nb", "4a", 0, 0, 0], ["Rh", "4c", 0.25, 0.25, 0.25], ["Cu", "4d", 0.75, 0.75, 0.75], ["In", "4b", 0.5, 0.5, 0.5]], "relaxed_in": "r²SCAN", "starting_structure": "a calculated one from the Open Quantum Materials Database"}, "values": {"filled_shells": {"Nb 4d": {"electrons_per_atom": 4.3, "centre_eV": -2.39, "lower_mark_eV": -5.2, "upper_mark_eV": -0.2}, "Rh 4d": {"electrons_per_atom": 8.3, "centre_eV": -2.79, "lower_mark_eV": -4.4, "upper_mark_eV": -1.2}, "Cu 3d": {"electrons_per_atom": 9.7, "centre_eV": -3.05, "lower_mark_eV": -3.9, "upper_mark_eV": -1.7}, "In 5s": {"electrons_per_atom": 1.1, "centre_eV": -6.78, "lower_mark_eV": -8.3, "upper_mark_eV": -2.6}, "In 5p": {"electrons_per_atom": 2.5, "centre_eV": -3.27, "lower_mark_eV": -5.7, "upper_mark_eV": -0.5}}, "shares_within_0.3_eV_of_the_valence_band_top_percent": {"Nb 4d": 53, "Rh 4d": 17, "Cu 3d": 15, "In 5p": 11, "the rest": 3}, "shares_within_0.3_eV_of_the_conduction_band_bottom_percent": {"Rh 4d": 49, "Nb 4d": 30, "In 5p": 10, "In 5s": 1, "the rest": 10}, "shares_of_the_highest_filled_state_percent": {"Nb 4d": 70, "Cu 3d": 20, "In 5p": 7, "Rh 4d": 1, "the rest": 2}, "shares_of_the_lowest_empty_state_percent": {"Rh 4d": 61, "Nb 4d": 24, "In 5p": 3, "the rest": 12}}, "ground_state": {"method": "r²SCAN", "program": "our DFT code", "energy_above_hull_meV_per_atom": 35, "magnetic_order": "none"}, "run_times": {"this_property": ["Our DFT code, r²SCAN single point with density of states (4 atoms, 8×8×8 k-mesh, 15×15×15 k-mesh for the density of states): 16 s on 4 vCPUs (AMD EPYC)."]}}